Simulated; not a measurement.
{"material": "amorphous Sn₀.₈Al₀.₂O₁.₉ on Si₃Ge", "family": "amorphous insulators on silicon, germanium and other cubic channels", "design": {"channel": "Si3Ge", "host": "Sn", "guest": "Al", "share": 0.2, "nitrogen": 0}, "what": "one periodic stack of amorphous Sn₀.₈Al₀.₂O₁.₉ and Si₃Ge(001), with two interfaces", "formula": "Al8Sn32Ge24O92Si64", "method": "A stack is periodic, with two abrupt interfaces on Si₃Ge(001), and has no native oxide, interlayer, hydrogen or fixed charge. The insulator has just enough extra anions to take the electrons of the faces' cut bonds. The channel is an unstrained, ordered cell of eight atoms, and not a random alloy. The insulator was melted and quenched between the faces by the learned potential PET-MAD, with every mass set to 25 u, under restraints that keep the channel whole, its back bonds free of anions, the anions apart and the film unpolarised. Then r²SCAN relaxed it for up to about eight steps at one k-point, with the channel's inner planes held, and lined up the two sides by the potentials at their atoms. The insulator's edges are medians over 6 cells of the glass alone, which PET-MAD quenched and r²SCAN relaxed. They are from PBE0 with 1/ε∞ of exact exchange, in one snapshot of PET-MAD's zero-point and 300 K vibrations. The channel's edges are HSE06's at r²SCAN's lattice, with the valence edge raised as spin–orbit coupling raises r²SCAN's. The code is our DFT code, but for the channel's lattice and spin–orbit shift and the glass's ε∞, which are VASP's.", "check_against_measurements": {"summary": "This method failed its check, against internal photoemission from one group on 12 channels and photoemission from seven groups on silicon. Between channels, a change in the insulator's conduction edge over the channel's valence edge was 0.68 eV off (root mean square), where 0.5 was allowed and predicting no change gives 0.70. A change of insulator was 0.69 eV off for electrons, against 0.64, and 0.87 for holes, against 0.92. Without silica, both were about twice as far off as predicting no change. Against internal photoemission, the conduction edges of insulators other than silica lay 0.5 eV too low on silicon, on average, and 0.5 eV too high on germanium. Barriers for holes were 0.7 eV too high on average, and Al₂O₃'s and HfO₂'s on silicon 0.9 to 2.3 eV too high. Nine of the alloy channels weren't compared, SiGe among them. The channel's gap, which the barrier for electrons subtracts, is unchecked, as are the density, the permittivity and the bonds.", "properties": {}}, "caveats": ["The potential feels no long-range field, and it sets where the ions near the interface end up, and so the interface's dipole. Melting eight pairs again in r²SCAN moved their mean barriers by up to 0.7 eV, and the standard errors leave that out.", "A stack has a gap if r²SCAN gives it over 0.3 eV at its one k-point. The others are averaged in, and the mean is unsound if they are the majority.", "By our own rule, a cell is partly crystallised if its cations' strongest Bragg peak is over half a perfect crystal's. Glassy ones have 0.15 to 0.4 of it, and some lie between.", "The hybrid's gaps of these glasses can miss those of real films by about 2 eV either way. Silica's is 9.9 eV against a measured 8.9 (Afanas'ev and Stesmans, 2000)."], "this_stack": {"electron_barrier_ev": null, "hole_barrier_ev": null, "r2scan_gap_at_one_k_point_ev": 0.024}, "mean_of_all_stacks": {"electron_barrier_ev": null, "hole_barrier_ev": null, "percent_with_a_gap": 30.0}, "partly_crystallised": false, "strongest_bragg_peak_of_the_cations": 0.244, "mean_atom_of_the_channel_faces": {"bonds_to_insulator_anions": 2.25, "bonds_to_insulator_cations": 0.0, "bonds_along_the_face": 0.0, "share_with_under_four_bonds": 0.0}, "largest_force_left_ev_angstrom": 0.05, "quench_ps": 14.4, "structure_from_learned_potential": {"lattice_angstrom": [[10.99, 0.0, 0.0], [0.0, 10.99, 0.0], [0.0, 0.0, 30.434]], "sites_fractional": [["Si", 0.9742, 0.9837, 0.4578], ["Si", 0.2741, 0.2835, 0.4627], ["Si", 0.0076, 0.5326, 0.4605], ["Si", 0.2273, 0.724, 0.4506], ["Si", 0.5233, 0.0556, 0.468], ["Si", 0.7431, 0.2403, 0.4466], ["Si", 0.4639, 0.5018, 0.4479], ["Si", 0.7833, 0.7624, 0.447], ["Ge", 0.1154, 0.3731, 0.4155], ["Si", 0.3814, 0.1392, 0.4144], ["Ge", 0.1235, 0.8801, 0.4112], ["Si", 0.3535, 0.6207, 0.3994], ["Ge", 0.6156, 0.3807, 0.4085], ["Si", 0.8824, 0.1268, 0.4064], ["Ge", 0.6235, 0.8544, 0.4063], ["Si", 0.8866, 0.6229, 0.404], ["Si", 0.0031, 0.2517, 0.3627], ["Ge", 0.2564, 0.0059, 0.3661], ["Si", 0.0051, 0.7549, 0.3611], ["Ge", 0.2341, 0.4866, 0.3596], ["Si", 0.4981, 0.2508, 0.3621], ["Ge", 0.7489, 0.002, 0.3623], ["Si", 0.4899, 0.7423, 0.3599], ["Ge", 0.7501, 0.5003, 0.3621], ["Si", 0.1236, 0.1264, 0.316], ["Si", 0.3764, 0.3736, 0.316], ["Si", 0.1236, 0.6264, 0.316], ["Si", 0.3764, 0.8736, 0.316], ["Si", 0.6236, 0.1264, 0.316], ["Si", 0.8764, 0.3736, 0.316], ["Si", 0.6236, 0.6264, 0.316], ["Si", 0.8764, 0.8736, 0.316], ["Si", 0.9986, 0.0014, 0.2718], ["Si", 0.2514, 0.2486, 0.2718], ["Si", 0.9986, 0.5014, 0.2718], ["Si", 0.2514, 0.7486, 0.2718], ["Si", 0.4986, 0.0014, 0.2718], ["Si", 0.7514, 0.2486, 0.2718], ["Si", 0.4986, 0.5014, 0.2718], ["Si", 0.7514, 0.7486, 0.2718], ["Ge", 0.1236, 0.3736, 0.2267], ["Si", 0.3764, 0.1264, 0.2267], ["Ge", 0.1236, 0.8736, 0.2267], ["Si", 0.3764, 0.6264, 0.2267], ["Ge", 0.6236, 0.3736, 0.2267], ["Si", 0.8764, 0.1264, 0.2267], ["Ge", 0.6236, 0.8736, 0.2267], ["Si", 0.8764, 0.6264, 0.2267], ["Si", 0.9986, 0.2486, 0.1806], ["Ge", 0.2514, 0.0014, 0.1806], ["Si", 0.9986, 0.7486, 0.1806], ["Ge", 0.2514, 0.5014, 0.1806], ["Si", 0.4986, 0.2486, 0.1806], ["Ge", 0.7514, 0.0014, 0.1806], ["Si", 0.4986, 0.7486, 0.1806], ["Ge", 0.7514, 0.5014, 0.1806], ["Si", 0.1236, 0.1264, 0.1354], ["Si", 0.3764, 0.3736, 0.1354], ["Si", 0.1236, 0.6264, 0.1354], ["Si", 0.3764, 0.8736, 0.1354], ["Si", 0.6236, 0.1264, 0.1354], ["Si", 0.8764, 0.3736, 0.1354], ["Si", 0.6236, 0.6264, 0.1354], ["Si", 0.8764, 0.8736, 0.1354], ["Si", 0.9973, 0.0028, 0.0927], ["Si", 0.2604, 0.2451, 0.0904], ["Si", 0.9982, 0.504, 0.0894], ["Si", 0.2512, 0.7512, 0.089], ["Si", 0.5026, 0.9969, 0.0892], ["Si", 0.7483, 0.2546, 0.0915], ["Si", 0.4975, 0.5012, 0.0906], ["Si", 0.758, 0.7482, 0.0883], ["Ge", 0.1292, 0.372, 0.0491], ["Si", 0.3852, 0.1233, 0.0416], ["Ge", 0.0991, 0.8607, 0.0466], ["Si", 0.3862, 0.6324, 0.043], ["Ge", 0.606, 0.3594, 0.0454], ["Si", 0.8854, 0.14, 0.0496], ["Ge", 0.632, 0.8729, 0.0428], ["Si", 0.8903, 0.6354, 0.0385], ["Si", 0.0261, 0.2407, 0.9999], ["Ge", 0.2128, 0.0148, 0.0048], ["Si", 0.0144, 0.6747, 0.9704], ["Ge", 0.2428, 0.5076, 0.0004], ["Si", 0.5348, 0.1929, 0.9847], ["Ge", 0.7654, 0.0178, 0.9974], ["Si", 0.5294, 0.7319, 0.9932], ["Ge", 0.7244, 0.5105, 0.0038], ["O", 0.355, 0.43, 0.6682], ["O", 0.9554, 0.2581, 0.8812], ["O", 0.5328, 0.9031, 0.4583], ["O", 0.6758, 0.2203, 0.8877], ["Sn", 0.9833, 0.6897, 0.8406], ["O", 0.5027, 0.7251, 0.7319], ["O", 0.0608, 0.9902, 0.8891], ["O", 0.4742, 0.8069, 0.8254], ["O", 0.6835, 0.7717, 0.6231], ["O", 0.2547, 0.9362, 0.9544], ["O", 0.4947, 0.3089, 0.951], ["Sn", 0.2456, 0.2944, 0.6793], ["Sn", 0.1168, 0.1537, 0.864], ["O", 0.6136, 0.3464, 0.8066], ["Sn", 0.4505, 0.4432, 0.8098], ["O", 0.2213, 0.2298, 0.5069], ["Al", 0.5579, 0.7276, 0.7865], ["Sn", 0.6386, 0.1474, 0.5584], ["O", 0.4463, 0.9612, 0.6751], ["Sn", 0.3303, 0.3171, 0.9099], ["O", 0.2036, 0.8914, 0.6285], ["Sn", 0.9186, 0.426, 0.9105], ["O", 0.1491, 0.9282, 0.7208], ["O", 0.748, 0.7693, 0.7017], ["Sn", 0.627, 0.3836, 0.9071], ["O", 0.5036, 0.0812, 0.948], ["O", 0.6417, 0.326, 0.5429], ["O", 0.9302, 0.5161, 0.5048], ["O", 0.7323, 0.7234, 0.4933], ["O", 0.5788, 0.5823, 0.8093], ["O", 0.5041, 0.6526, 0.6537], ["O", 0.1408, 0.7396, 0.8704], ["O", 0.9702, 0.7399, 0.7107], ["O", 0.1263, 0.3557, 0.7634], ["O", 0.198, 0.0767, 0.8058], ["O", 0.643, 0.4048, 0.6385], ["O", 0.8874, 0.8073, 0.5765], ["Sn", 0.7232, 0.346, 0.6917], ["Sn", 0.4003, 0.5805, 0.7031], ["O", 0.47, 0.792, 0.9499], ["O", 0.2459, 0.6758, 0.6904], ["Sn", 0.9778, 0.487, 0.6454], ["O", 0.1305, 0.1452, 0.983], ["O", 0.5509, 0.9894, 0.8749], ["Al", 0.1567, 0.8699, 0.9099], ["O", 0.6183, 0.6191, 0.9784], ["O", 0.6695, 0.9983, 0.6838], ["O", 0.7592, 0.4614, 0.8689], ["O", 0.1208, 0.6297, 0.4686], ["Sn", 0.4186, 0.9445, 0.92], ["Sn", 0.8915, 0.9193, 0.9157], ["O", 0.2747, 0.7904, 0.7753], ["O", 0.8408, 0.6417, 0.7956], ["O", 0.9058, 0.4117, 0.702], ["O", 0.7807, 0.2134, 0.7351], ["O", 0.2868, 0.1469, 0.7207], ["Sn", 0.7934, 0.4238, 0.5365], ["Sn", 0.1351, 0.7422, 0.7397], ["Al", 0.6584, 0.0655, 0.911], ["Sn", 0.5795, 0.1971, 0.7696], ["Al", 0.5719, 0.9558, 0.8179], ["Sn", 0.2171, 0.0977, 0.5643], ["O", 0.7109, 0.9392, 0.9457], ["O", 0.0124, 0.5091, 0.858], ["O", 0.9137, 0.0118, 0.9719], ["Al", 0.9248, 0.236, 0.6043], ["O", 0.4688, 0.0414, 0.7802], ["O", 0.2974, 0.8882, 0.8773], ["O", 0.5597, 0.2208, 0.7039], ["O", 0.996, 0.0057, 0.5094], ["O", 0.8709, 0.8795, 0.4517], ["Al", 0.3289, 0.128, 0.7778], ["O", 0.9016, 0.955, 0.6429], ["O", 0.824, 0.1672, 0.5656], ["O", 0.5519, 0.1336, 0.613], ["O", 0.8212, 0.3132, 0.4823], ["O", 0.8261, 0.5906, 0.6475], ["Al", 0.471, 0.7589, 0.4973], ["Sn", 0.6538, 0.5773, 0.6252], ["Sn", 0.9041, 0.9946, 0.5689], ["O", 0.2666, 0.1536, 0.6368], ["O", 0.0079, 0.8354, 0.7912], ["O", 0.9841, 0.3363, 0.9633], ["Sn", 0.1525, 0.464, 0.8163], ["O", 0.6844, 0.0927, 0.8069], ["Sn", 0.7055, 0.7848, 0.5547], ["O", 0.7532, 0.4262, 0.952], ["O", 0.043, 0.654, 0.6312], ["O", 0.035, 0.1223, 0.5905], ["O", 0.6561, 0.1206, 0.4584], ["Sn", 0.5831, 0.8241, 0.6812], ["O", 0.3083, 0.555, 0.8377], ["O", 0.315, 0.7763, 0.4883], ["O", 0.0965, 0.3491, 0.6462], ["O", 0.0332, 0.8069, 0.9453], ["O", 0.2677, 0.4447, 0.9471], ["O", 0.8759, 0.9718, 0.745], ["O", 0.8618, 0.3468, 0.802], ["O", 0.6828, 0.1624, 0.9782], ["Sn", 0.0493, 0.0126, 0.7684], ["O", 0.801, 0.0401, 0.8794], ["Sn", 0.8169, 0.188, 0.842], ["O", 0.6708, 0.8435, 0.7875], ["Sn", 0.8864, 0.768, 0.648], ["O", 0.361, 0.4964, 0.7573], ["O", 0.978, 0.1396, 0.8098], ["Sn", 0.7382, 0.486, 0.7982], ["O", 0.4994, 0.0882, 0.5185], ["O", 0.7126, 0.5809, 0.5629], ["O", 0.7244, 0.9705, 0.5492], ["O", 0.912, 0.393, 0.5901], ["O", 0.8647, 0.7876, 0.8726], ["Al", 0.5484, 0.0934, 0.6665], ["Sn", 0.302, 0.7448, 0.8355], ["O", 0.5284, 0.7875, 0.5478], ["Sn", 0.2271, 0.7079, 0.6185], ["O", 0.939, 0.5895, 0.9375], ["Sn", 0.8423, 0.0695, 0.6914], ["O", 0.6771, 0.4743, 0.7348], ["O", 0.5088, 0.6112, 0.4787], ["O", 0.4658, 0.406, 0.876], ["O", 0.2793, 0.1463, 0.9004], ["O", 0.0168, 0.143, 0.7175], ["O", 0.3728, 0.3971, 0.4686], ["O", 0.4048, 0.2647, 0.791], ["Sn", 0.9603, 0.2926, 0.7499], ["O", 0.8323, 0.2163, 0.6519], ["Sn", 0.8364, 0.797, 0.7583], ["O", 0.2031, 0.3266, 0.8566], ["Sn", 0.2624, 1.0, 0.6749], ["O", 0.0901, 0.6147, 0.7871], ["O", 0.1501, 0.632, 0.9822]]}, "structure_after_r2scan": {"lattice_angstrom": [[10.99, 0.0, 0.0], [0.0, 10.99, 0.0], [0.0, 0.0, 30.434]], "sites_fractional": [["Si", 0.9739, 0.9779, 0.4575], ["Si", 0.2753, 0.2763, 0.4618], ["Si", 0.0083, 0.5302, 0.4596], ["Si", 0.2278, 0.7191, 0.4513], ["Si", 0.5233, 0.0496, 0.469], ["Si", 0.744, 0.2322, 0.4474], ["Si", 0.462, 0.496, 0.45], ["Si", 0.7817, 0.7599, 0.4469], ["Ge", 0.1159, 0.3701, 0.4167], ["Si", 0.384, 0.1346, 0.4147], ["Ge", 0.1247, 0.8764, 0.4109], ["Si", 0.3554, 0.6167, 0.3999], ["Ge", 0.6175, 0.3783, 0.4099], ["Si", 0.8831, 0.122, 0.4058], ["Ge", 0.6235, 0.8508, 0.4062], ["Si", 0.8868, 0.622, 0.4045], ["Si", 0.0026, 0.2504, 0.363], ["Ge", 0.2568, 0.0053, 0.3658], ["Si", 0.0041, 0.7531, 0.3612], ["Ge", 0.233, 0.4852, 0.3603], ["Si", 0.4985, 0.2504, 0.3628], ["Ge", 0.7475, 0.9992, 0.3625], ["Si", 0.4885, 0.7409, 0.3601], ["Ge", 0.7497, 0.4994, 0.3625], ["Si", 0.1236, 0.1264, 0.316], ["Si", 0.3764, 0.3736, 0.316], ["Si", 0.1236, 0.6264, 0.316], ["Si", 0.3764, 0.8736, 0.316], ["Si", 0.6236, 0.1264, 0.316], ["Si", 0.8764, 0.3736, 0.316], ["Si", 0.6236, 0.6264, 0.316], ["Si", 0.8764, 0.8736, 0.316], ["Si", 0.9986, 0.0014, 0.2718], ["Si", 0.2514, 0.2486, 0.2718], ["Si", 0.9986, 0.5014, 0.2718], ["Si", 0.2514, 0.7486, 0.2718], ["Si", 0.4986, 0.0014, 0.2718], ["Si", 0.7514, 0.2486, 0.2718], ["Si", 0.4986, 0.5014, 0.2718], ["Si", 0.7514, 0.7486, 0.2718], ["Ge", 0.1236, 0.3736, 0.2267], ["Si", 0.3764, 0.1264, 0.2267], ["Ge", 0.1236, 0.8736, 0.2267], ["Si", 0.3764, 0.6264, 0.2267], ["Ge", 0.6236, 0.3736, 0.2267], ["Si", 0.8764, 0.1264, 0.2267], ["Ge", 0.6236, 0.8736, 0.2267], ["Si", 0.8764, 0.6264, 0.2267], ["Si", 0.9986, 0.2486, 0.1806], ["Ge", 0.2514, 0.0014, 0.1806], ["Si", 0.9986, 0.7486, 0.1806], ["Ge", 0.2514, 0.5014, 0.1806], ["Si", 0.4986, 0.2486, 0.1806], ["Ge", 0.7514, 0.0014, 0.1806], ["Si", 0.4986, 0.7486, 0.1806], ["Ge", 0.7514, 0.5014, 0.1806], ["Si", 0.1236, 0.1264, 0.1354], ["Si", 0.3764, 0.3736, 0.1354], ["Si", 0.1236, 0.6264, 0.1354], ["Si", 0.3764, 0.8736, 0.1354], ["Si", 0.6236, 0.1264, 0.1354], ["Si", 0.8764, 0.3736, 0.1354], ["Si", 0.6236, 0.6264, 0.1354], ["Si", 0.8764, 0.8736, 0.1354], ["Si", 0.9941, 0.0025, 0.0929], ["Si", 0.26, 0.2441, 0.0902], ["Si", 0.9985, 0.5021, 0.0899], ["Si", 0.2511, 0.7482, 0.0893], ["Si", 0.5022, 0.996, 0.0895], ["Si", 0.7466, 0.2558, 0.0917], ["Si", 0.4977, 0.5016, 0.0907], ["Si", 0.7584, 0.747, 0.0887], ["Ge", 0.1275, 0.3699, 0.049], ["Si", 0.3812, 0.1169, 0.0413], ["Ge", 0.0989, 0.8598, 0.0485], ["Si", 0.3845, 0.6306, 0.0431], ["Ge", 0.6013, 0.3566, 0.0452], ["Si", 0.8831, 0.1395, 0.0508], ["Ge", 0.6315, 0.8716, 0.0437], ["Si", 0.8868, 0.6295, 0.039], ["Si", 0.0217, 0.2361, 0.0016], ["Ge", 0.2083, 0.0101, 0.0059], ["Si", 0.0093, 0.6629, 0.9718], ["Ge", 0.2434, 0.5027, 0.001], ["Si", 0.5289, 0.1849, 0.987], ["Ge", 0.7623, 0.0127, 0.9984], ["Si", 0.5245, 0.7341, 0.9945], ["Ge", 0.7179, 0.509, 0.0041], ["O", 0.3283, 0.4167, 0.6657], ["O", 0.947, 0.2435, 0.8813], ["O", 0.5329, 0.8972, 0.4601], ["O", 0.6734, 0.2051, 0.8901], ["Sn", 0.973, 0.6782, 0.8402], ["O", 0.4935, 0.7102, 0.7298], ["O", 0.0545, 0.9772, 0.8894], ["O", 0.4631, 0.7917, 0.8235], ["O", 0.6784, 0.7579, 0.6218], ["O", 0.2426, 0.93, 0.9551], ["O", 0.4884, 0.2999, 0.9524], ["Sn", 0.2317, 0.2699, 0.6734], ["Sn", 0.1103, 0.1386, 0.8629], ["O", 0.6035, 0.3307, 0.8058], ["Sn", 0.441, 0.4272, 0.809], ["O", 0.2199, 0.2208, 0.5061], ["Al", 0.5471, 0.712, 0.7846], ["Sn", 0.6407, 0.1386, 0.5576], ["O", 0.4375, 0.9441, 0.6724], ["Sn", 0.3236, 0.3035, 0.9113], ["O", 0.1889, 0.8675, 0.6278], ["Sn", 0.9091, 0.4132, 0.9109], ["O", 0.1384, 0.9112, 0.7189], ["O", 0.7385, 0.7535, 0.7006], ["Sn", 0.619, 0.3692, 0.9073], ["O", 0.5074, 0.0735, 0.9478], ["O", 0.6435, 0.3167, 0.5428], ["O", 0.9326, 0.5085, 0.5043], ["O", 0.7318, 0.7117, 0.4926], ["O", 0.5694, 0.5674, 0.8083], ["O", 0.4968, 0.6357, 0.6512], ["O", 0.1303, 0.7255, 0.8707], ["O", 0.9606, 0.7234, 0.7102], ["O", 0.1143, 0.3382, 0.7665], ["O", 0.1903, 0.0623, 0.8047], ["O", 0.628, 0.3941, 0.6398], ["O", 0.8855, 0.7954, 0.5764], ["Sn", 0.7161, 0.3312, 0.6905], ["Sn", 0.3922, 0.5614, 0.7001], ["O", 0.4634, 0.7995, 0.9528], ["O", 0.2394, 0.661, 0.6897], ["Sn", 0.9682, 0.4707, 0.6439], ["O", 0.1278, 0.1419, 0.985], ["O", 0.538, 0.9756, 0.8738], ["Al", 0.1482, 0.8552, 0.9109], ["O", 0.6151, 0.622, 0.9802], ["O", 0.659, 0.9834, 0.6844], ["O", 0.7499, 0.4452, 0.8684], ["O", 0.1225, 0.6254, 0.4696], ["Sn", 0.403, 0.9484, 0.9202], ["Sn", 0.8851, 0.9099, 0.9165], ["O", 0.258, 0.7815, 0.7764], ["O", 0.8302, 0.6283, 0.796], ["O", 0.9003, 0.4001, 0.7019], ["O", 0.7708, 0.1981, 0.7345], ["O", 0.2765, 0.1266, 0.7179], ["Sn", 0.7952, 0.4142, 0.5346], ["Sn", 0.1265, 0.7256, 0.7383], ["Al", 0.6491, 0.047, 0.9086], ["Sn", 0.5703, 0.1822, 0.7682], ["Al", 0.5602, 0.9406, 0.8166], ["Sn", 0.2084, 0.079, 0.5544], ["O", 0.7079, 0.933, 0.9461], ["O", 0.001, 0.497, 0.8585], ["O", 0.9092, 0.0073, 0.9718], ["Al", 0.934, 0.2252, 0.6062], ["O", 0.4591, 0.0264, 0.7789], ["O", 0.2904, 0.8676, 0.8796], ["O", 0.5506, 0.2054, 0.7027], ["O", 0.0036, 0.0006, 0.5093], ["O", 0.8671, 0.8769, 0.4566], ["Al", 0.3194, 0.1127, 0.775], ["O", 0.8935, 0.9401, 0.643], ["O", 0.8254, 0.1542, 0.5684], ["O", 0.5564, 0.122, 0.6126], ["O", 0.8265, 0.2988, 0.4836], ["O", 0.8173, 0.5757, 0.6467], ["Al", 0.4698, 0.7564, 0.497], ["Sn", 0.6467, 0.5627, 0.622], ["Sn", 0.9033, 0.9837, 0.5681], ["O", 0.2641, 0.1304, 0.6327], ["O", 0.9944, 0.8219, 0.7915], ["O", 0.9764, 0.326, 0.9637], ["Sn", 0.1404, 0.4493, 0.8175], ["O", 0.6723, 0.0799, 0.8071], ["Sn", 0.7039, 0.7746, 0.5531], ["O", 0.7432, 0.4214, 0.9521], ["O", 0.0367, 0.6356, 0.6313], ["O", 0.0369, 0.1038, 0.5901], ["O", 0.6577, 0.1148, 0.4618], ["Sn", 0.5746, 0.808, 0.6789], ["O", 0.2986, 0.5399, 0.8371], ["O", 0.3131, 0.7745, 0.4892], ["O", 0.072, 0.317, 0.6415], ["O", 0.026, 0.7964, 0.9472], ["O", 0.2599, 0.4326, 0.948], ["O", 0.8661, 0.9568, 0.7439], ["O", 0.8517, 0.3303, 0.8015], ["O", 0.6766, 0.1567, 0.9865], ["Sn", 0.0405, 0.9968, 0.767], ["O", 0.7919, 0.0207, 0.8769], ["Sn", 0.8093, 0.1727, 0.8416], ["O", 0.6604, 0.8283, 0.7868], ["Sn", 0.8791, 0.7534, 0.6471], ["O", 0.3577, 0.4858, 0.756], ["O", 0.9691, 0.1209, 0.8098], ["Sn", 0.7289, 0.4706, 0.798], ["O", 0.4964, 0.0815, 0.5196], ["O", 0.71, 0.5689, 0.5611], ["O", 0.7254, 0.9597, 0.5479], ["O", 0.9034, 0.3804, 0.589], ["O", 0.8589, 0.7715, 0.876], ["Al", 0.5393, 0.078, 0.6651], ["Sn", 0.292, 0.7304, 0.8356], ["O", 0.5268, 0.781, 0.5481], ["Sn", 0.2189, 0.6883, 0.6171], ["O", 0.939, 0.5744, 0.9388], ["Sn", 0.8321, 0.0551, 0.6904], ["O", 0.6711, 0.4572, 0.7346], ["O", 0.5034, 0.6042, 0.4818], ["O", 0.4577, 0.3884, 0.8754], ["O", 0.2821, 0.1288, 0.8998], ["O", 0.008, 0.1282, 0.7174], ["O", 0.3717, 0.3907, 0.4704], ["O", 0.3942, 0.2499, 0.789], ["Sn", 0.951, 0.278, 0.7493], ["O", 0.8289, 0.205, 0.6521], ["Sn", 0.8261, 0.7822, 0.7572], ["O", 0.193, 0.3122, 0.8594], ["Sn", 0.2528, 0.9802, 0.6717], ["O", 0.0813, 0.6009, 0.787], ["O", 0.147, 0.6261, 0.9841]]}, "definitions": "The barrier for holes is the channel's valence edge less the insulator's, and that for electrons is the insulator's conduction edge less the channel's. By our own rule, the glass's valence edge passes over one filled level for every 20 anions, which in oxides usually puts it 0.2 to 0.7 eV under the highest, and with nitrogen can put it further. Its conduction edge passes over up to as many empty levels that are spread over fewer than ten atoms.", "notes_on_the_results": {"why_null": "Most of this design's stacks have no gap, so charge can cross their interfaces and pin the line-up. The mean barriers are left null, as are those of each stack with no gap."}, "run_times": ["r²SCAN and HSE06 on the channel's crystal in our DFT code (8 atoms): 120 s on 16 vCPUs (Intel Xeon).", "melt, quench and vibrations of the glass with PET-MAD, 6 runs (116 atoms): 1,803 to 2,078 s each on 4 vCPUs (AMD EPYC).", "r²SCAN relaxation of the glass in our DFT code, 6 runs (116 atoms): 131 to 1,586 s each on 16 vCPUs (AMD EPYC, Intel Xeon).", "levels of the glass in our DFT code, once with HSE06 and twice with dielectric-dependent PBE0, 6 runs (116 atoms): 427 to 1,094 s each on 16 vCPUs (AMD EPYC, Intel Xeon).", "melt and quench of the insulator on the channel with PET-MAD, 10 runs (220 atoms): 966 to 1,546 s each on 16 vCPUs (AMD EPYC).", "r²SCAN relaxation of the stack in our DFT code, 10 runs (220 atoms): 226 to 563 s each on 16 vCPUs (AMD EPYC, Intel Xeon)."]}